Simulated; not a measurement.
{"formula": "YH2Cl", "space_group": "R-3m", "property": "spin–orbit splittings at the band edges", "method": {"name": "r²SCAN with spin–orbit coupling", "program": "dft", "known_error": "In our tests on 11 semiconductors with no atom heavier than tellurium, r²SCAN's split-off energies were typically 5% under the measured ones (in Carrier and Wei, arXiv:cond-mat/0403409), while its gaps are usually too narrow, and its spin splittings have had only one test against measurement (Sakano et al., arXiv:1205.3005)."}, "notes": ["The bands, and so the gap, were made self-consistent with spin–orbit coupling, with no atom moved.", "The crystal has an inversion, which with time reversal keeps every level twofold, so no band's spins are split.", "Coordinates of k are in the reciprocal axes of the conventional cell.", "The remaining notes are on the crystal's structure and ground state.", "The gap in r²SCAN+rVV10 is typically 20 to 30% too narrow, by our tests."], "values": {"r²SCAN_gap_without_the_coupling_eV": 2.04, "r²SCAN_gap_with_the_coupling_eV": 2.04, "valence_top_at": "zone-boundary point k = (0, 0, 1.5)", "conduction_bottom_at": "near k = (0.1, 0.1, 0)", "valence_spin_splitting_meV": 0, "valence_spin_splitting_coefficient_α_eV_Å": 0, "conduction_spin_splitting_meV": 0, "conduction_spin_splitting_coefficient_α_eV_Å": 0}, "structure": {"cell": {"a": 3.69, "c": 29.232}, "sites": [["Y", "6c", 0, 0, 0.1115], ["H", "6c", 0, 0, 0.1871], ["H", "6c", 0, 0, 0.4524], ["Cl", "6c", 0, 0, 0.2823]], "relaxed_in": "r²SCAN+rVV10", "starting_structure": "a calculated one, made by putting other elements into a structure from the Materials Project or the Crystallography Open Database and relaxing it with the learned potential PET-OMat"}, "ground_state": {"method": "r²SCAN+rVV10", "program": "dft", "energy_above_hull_meV_per_atom": 0, "magnetic_order": "none"}, "notes_on_the_results": {"notes": ["Without the coupling, neither edge is a threefold level that lies clear of the other bands, so no split-off energy is given."]}, "run_times": {"this_property": ["r²SCAN single point, 2 runs (8 atoms): 5 s (100 k-points) and 5 s (432 k-points) on 4 vCPUs.", "r²SCAN single point with band energies, 2 runs (8 atoms, 100 k-points): 3 s (bands at 17 k-points) and 5 s (bands at 82 k-points) on 4 vCPUs (AMD EPYC).", "r²SCAN+SOC single point with band energies (8 atoms, 100 k-points, with a search for the band edges over many further k-points): 5 s on 16 vCPUs (AMD EPYC).", "Together these used 2.5 vCPU-minutes."]}}